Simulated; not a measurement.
{"formula": "K3Pu2ZrTe6", "space_group": "C2/m", "property": "Bader charges", "method": {"name": "r²SCAN+rVV10, with Bader's analysis of the density", "program": "our DFT code", "known_error": "In our tests on over 100 crystals, our DFT code's and VASP's mean charges of an element differed by 0.01 e in the median, and by about 0.3 e at most, in perchlorates, where our DFT code's match a calculation with all the electrons."}, "notes": ["A Bader charge is not an oxidation state: in a salt it's usually smaller, and in an alloy it also counts how the atoms share the space.", "Our own script averages the atoms' charges, and gives any maximum of the density on a bond between two like atoms of a non-metal or metalloid to those atoms.", "The values leave out spin–orbit coupling.", "The remaining notes are on the crystal's structure and ground state.", "A partly filled 5f shell has several states in r²SCAN, and a calculation can end in one that is up to 0.1 eV per atom above the lowest, with another gap and another ranking of the magnetic orders.", "r²SCAN+rVV10 can choose the wrong magnetic order, or give one to a crystal that really has none."], "caution": "The crystal's structure or ground state is in some doubt; see the notes after the results.", "structure": {"cell": {"a": 7.69, "b": 13.462, "c": 8.522, "beta": 107.93}, "sites": [["K", "2a", 0, 0, 0], ["K", "4g", 0, 0.327, 0], ["Pu", "4h", 0, 0.1641, 0.5], ["Zr", "2d", 0, 0.5, 0.5], ["Te", "4i", 0.2569, 0, 0.7149], ["Te", "8j", 0.227, 0.3424, 0.7106]], "relaxed_in": "r²SCAN+rVV10", "starting_structure": "a calculated one from the Alexandria database"}, "values": {"mean_charges_e": {"K": 0.79, "Pu": 1.55, "Zr": 1.77, "Te": -1.21}, "mean_basin_volumes_Å3": {"K": 22.3, "Pu": 23.8, "Zr": 16.4, "Te": 48.1}}, "ground_state": {"method": "r²SCAN+rVV10", "program": "our DFT code", "energy_above_hull_meV_per_atom": 3, "magnetic_order": "antiferromagnetic"}, "notes_on_the_results": {"notes": ["The remaining notes are on the crystal's structure and ground state.", "The ground state's moments on plutonium are the spins alone, without the orbital moments that spin–orbit coupling brings. The real moments on plutonium, and their order, may be quite different, or they may vanish.", "In its magnetic order, a distortion strains the crystal by up to 1.1% and shifts atoms by up to 0.04 Å, which is averaged out in the structure that is given.", "The ground state's band edges weren't searched for again with spin–orbit coupling, so its gap with that may be too wide.", "Calculated moments can open a gap as narrow as this crystal's in one that is really a metal, as r²SCAN's do in TaSe₂, though a real gap may also be wider."]}, "run_times": {"this_property": ["Our DFT code, r²SCAN+rVV10 single point with Bader charges (24 atoms, 60 k-points, spin-polarised): 18 min on 16 vCPUs (AMD EPYC)."]}}